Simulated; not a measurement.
{"formula": "Rb4Pu3HfS8", "space_group": "R-3m", "property": "magnetic ground state among collinear orders", "method": {"name": "r²SCAN+rVV10", "program": "dft", "known_error": "On compounds of Ce, Yb and the actinides in our tests, it told rightly whether a magnet has a net moment or is an antiferromagnet in 29 of 41, and gave moments to 30 of 43 that have no magnetic order."}, "notes": ["The moments are spins alone, and a site's is that within a sphere whose radius is about 0.4 of its atom's shortest bond.", "A label such as S1 counts that element's sites, in the structure's order.", "The values with spin–orbit coupling rest on a further run, with no atom moved and the spins started along c. All the others leave it out. A small change in an actinide's spin doesn't show that the coupling matters little.", "The polarisation is averaged over about 0.1 eV.", "A partly filled 5f shell has several states in r²SCAN, and a calculation can end in one that is up to 0.1 eV per atom above the lowest, with another gap and another ranking of the magnetic orders. In our tests, r²SCAN's volumes for metals with moments on plutonium ran from 6% too small to 10% too large.", "The moments on plutonium are the spins alone, without the orbital moment, which opposes the spin and is usually as large or larger. The real moments on plutonium, and their order, may be quite different, and in many such metals they vanish. With five 5f electrons plutonium's real moment is about 1 μB at most, and with six it is zero, so a larger spin here doesn't mean a larger real moment.", "r²SCAN+rVV10 can give a metal moments that are too large, or that the real one lacks, and can choose the wrong order."], "caution": "Some of these results are doubtful; see the notes after them.", "structure": {"cell": {"a": 8.142, "c": 22.721}, "sites": [["Rb", "3a", 0, 0, 0], ["Rb", "9e", 0.5, 0, 0], ["Pu", "9d", 0.5, 0, 0.5], ["Hf", "3b", 0, 0, 0.5], ["S", "6c", 0, 0, 0.2337], ["S", "18h", 0.154, 0.846, 0.5633]], "relaxed_in": "r²SCAN+rVV10", "starting_structure": "a calculated one from the Alexandria database"}, "values": {"magnetic_order": "ferromagnetic", "kind_of_order_is_decided_in_this_method": false, "net_moment_μB_per_formula_unit": 16.0, "magnetisation_T": 0.43, "site_moments_μB": {"Pu": 4.89, "Hf": 0.09, "S1": -0.06, "S2": -0.04}, "spin_polarisation_at_fermi_level_percent": 100, "whole_band_gap_of_the_insulating_spin_eV": 2.79, "with_spin_orbit": {"sizes_of_spin_moments_μB": {"Pu": 4.67}, "net_spin_moment_μB_per_formula_unit": 15.53}, "without_it_on_the_same_k_points": {"sizes_of_spin_moments_μB": {"Pu": 4.89}, "net_spin_moment_μB_per_formula_unit": 16.0}, "list_of_orders": [{"order": "parallel spins", "energy_meV_per_magnetic_atom": 0}, {"order": "spins opposed in none of the Pu–Pu pairs at 4.07 Å and all at 7.93 Å", "energy_meV_per_magnetic_atom": 2.1}, {"order": "spins opposed in 1/3 of the Pu–Pu pairs at 4.07 Å and 1/3 at 7.93 Å", "energy_meV_per_magnetic_atom": 22}, {"order": "spins opposed in 1/3 of the Pu–Pu pairs at 4.07 Å and 1/6 at 7.93 Å", "energy_meV_per_magnetic_atom": 22}]}, "ground_state": {"method": "r²SCAN+rVV10", "program": "dft", "energy_above_hull_meV_per_atom": 16}, "notes_on_the_results": {"notes": ["By their coarse meshes of k-points, the list's energies can be several meV off.", "The magnetic order is undecided, since the lowest states are too close to rank with confidence. One of them has opposed spins and no net moment, and the values are for another.", "This is the lowest state found from six collinear starts. The list's distances and energies, per Pu, are from rougher runs with fewer k-points, on the structure relaxed from parallel spins. With the full k-points, and relaxed only where that promised a gain, the best other state lies 1.4 meV per Pu higher. The list leaves out further states, from +45 up.", "It is a half-metal, with its gap in the minority spin. DFT can miss strong correlation in the 5f bands of plutonium, so the real states at the Fermi level may be quite different.", "Spin–orbit coupling takes the ground state's density of states at the Fermi level from 0.53 to 0.79 per eV per atom. So large a change may come from a sharp peak, and is then unreliable."]}}